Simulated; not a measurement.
{"formula": "MgSc3S4", "space_group": "I4/mmm", "property": "optical response and colour of a metal", "method": {"name": "r²SCAN", "program": "dft", "known_error": "In our tests on 21 metals, its reflectance near 633 nm missed the measured one by 4 percentage points in the median, but by 19 to 28 in copper, TiN and AuAl₂, and in an earlier test by 38 in VN."}, "notes": ["The spectrum is that of independent particles, without local fields or spin–orbit coupling. The free electrons' damping isn't calculated, but taken as 0.1 eV. The transitions between bands are smeared by 0.1 eV, and their lifetimes, which would smooth peaks and dips, are left out.", "A reflectance is a flat surface's at normal incidence, and the colour is that of its mirror reflection in daylight. They and ε are means over polarisations. The film is free-standing and has that mean ε, and the sunlight is AM1.5G. The sphere is far smaller than the wavelength, and a value for a range is a mean over photon energy. The dip is the lowest clear local minimum from 390 to 750 nm, and its place is only rough.", "The lowest plasmon is taken as the first energy at which ε₁ rises through zero with an ε₂ under 2, or under 5 if that zero is sharp. The strongest peak of energy loss can lie far higher."], "values": {"unscreened_plasma_energy_of_free_electrons_eV": 4.71, "least_unscreened_plasma_energy_over_polarisations_eV": 2.42, "polarisation_of_plasmon_and_onset": "across c", "lowest_plasmon_eV": 2.48, "interband_onset_eV": null, "width_of_clear_window_above_plasmon_eV": 1.27, "reflectance_percent": {"450 nm": 4, "550 nm": 47, "633 nm": 67, "650 nm": 70}, "permittivity_at_633_nm": {"ε1": -4.1, "ε2": 2.4}, "dip_in_reflectance": {"wavelength_nm": 440, "reflectance_percent": 3}, "interband_ε2": {"0.5 eV": 5.7, "0.75 eV": 29, "1 eV": 25, "1.25 eV": 7.7, "1.5 eV": 4.2, "2 eV": 2.0, "3 eV": 0.45, "5 eV": 5.6}, "plasmonic_quality_−ε1/ε2_at_633_nm": 1.7, "colour_CIELAB": {"L*": 74, "a*": 3, "b*": 65, "C*": 66}, "sunlight_absorbed_by_an_opaque_piece_percent": 38, "daylight_through_a_10_nm_film_percent": 81, "width_of_hyperbolic_range_eV": 0.32, "absorption_of_a_small_sphere_in_water_um2_per_um3": {"400 to 700 nm": 41, "700 to 1350 nm": 9.6}, "mean_interband_ε2_from_800_to_2500_nm": 16}, "structure": {"cell": {"a": 5.211, "c": 10.418}, "sites": [["Mg", "2a", 0, 0, 0], ["Sc", "2b", 0, 0, 0.5], ["Sc", "4d", 0, 0.5, 0.25], ["S", "4c", 0, 0.5, 0], ["S", "4e", 0, 0, 0.2432]], "relaxed_in": "r²SCAN", "starting_structure": "a calculated one from the Alexandria database"}, "ground_state": {"method": "r²SCAN", "program": "dft", "energy_above_hull_meV_per_atom": 53, "magnetic_order": "none"}, "notes_on_the_results": {"notes": ["The free electrons' plasma energy is 4.71 eV (5.5 across c and 2.4 along c). The plasmon is given for light polarised across c, where the crystal conducts best. With the transitions between bands, the lowest plasmon lies at 2.48 eV, where that polarisation's ε₁ rises through zero and ε₂, with the free electrons' part, is 1.1. By axis, the lowest plasmons are: 2.48 eV across c and 2.69 eV (a zero at 0.36 eV is too damped) along c.", "Up to 8 eV, the mean ε₂ of the transitions between bands has local peaks of 40 at 0.9 eV and 8.4 at 5.7 eV. For light polarised across c, the ε₂ of the transitions between bands is already over 1 at 0.3 eV, the lowest energy that is looked at, so no onset is given. But it falls under 1 higher up. Counting only energies below 5 eV, it stays there longest from 2.42 eV, and that stretch ends at 3.75 eV. It stays under 1 from the plasmon up to 3.75 eV, which is a clear window of 1.27 eV.", "At 633 nm, depending on the polarisation, it reflects 66% across c and 70% along c, a contrast of 4 points.", "Between 0.5 and 5 eV, a small sphere of it in water absorbs with its most prominent peak at 1.95 eV, where its cross-section for each volume is 89 μm² per μm³ and ε is −3.2 + 1.8i for the polarisation that absorbs most. The sphere's plasmon needs ε₁ near −3.5 and a small ε₂.", "From 0.41 eV to 0.73 eV the crystal is hyperbolic: ε₁ is negative for one polarisation and positive for another, and in both larger in size than ε₂. The loss matters least at 0.52 eV, where ε is −104 + 24i across c and 37 + 15i along c. Its lower end is set by the positive ε₁, and just beyond it ε is 12 + 15i along c. Its upper end is set by the positive ε₁, and just beyond it ε is 65 + 70i along c."]}, "run_times": {"this_property": ["r²SCAN single point with independent-particle optics (8 atoms, 432 k-points, 93 bands, k·p interpolation between the k-points): 49 s on 4 vCPUs (AMD EPYC)."]}}